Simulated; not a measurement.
{"material": "amorphous Al₀.₇Ti₀.₃O₁.₆₅ on Ge", "family": "amorphous insulators on silicon, germanium and other cubic channels", "design": {"channel": "Ge", "host": "Al", "guest": "Ti", "share": 0.3, "nitrogen": 0}, "what": "one cell of amorphous Al₀.₇Ti₀.₃O₁.₆₅", "formula": "Al30Ti13O71", "method": "Quenched from the melt with the learned potential PET-MAD, which also gave the vibrations, and relaxed with its cell in r²SCAN (our DFT code). The gap with vibrations is from one snapshot, so its difference from the gap at rest is noisy. A gap is at Γ. It passes over one filled level for every 20 anions, and up to as many empty ones that are spread over fewer than ten atoms. The optical permittivity is from r²SCAN in VASP.", "check_against_measurements": {"summary": "This method failed its check, against internal photoemission from one group on 12 channels and photoemission from seven groups on silicon. Between channels, a change in the insulator's conduction edge over the channel's valence edge was 0.68 eV off (root mean square), where 0.5 was allowed and predicting no change gives 0.70. A change of insulator was 0.69 eV off for electrons, against 0.64, and 0.87 for holes, against 0.92. Without silica, both were about twice as far off as predicting no change. Against internal photoemission, the conduction edges of insulators other than silica lay 0.5 eV too low on silicon, on average, and 0.5 eV too high on germanium. Barriers for holes were 0.7 eV too high on average, and Al₂O₃'s and HfO₂'s on silicon 0.9 to 2.3 eV too high. Nine of the alloy channels weren't compared, SiGe among them. The channel's gap, which the barrier for electrons subtracts, is unchecked, as are the density, the permittivity and the bonds.", "properties": {}}, "caveats": ["By our own rule, a cell is partly crystallised if its cations' strongest Bragg peak is over half a perfect crystal's. Glassy ones have 0.15 to 0.4 of it, and some lie between.", "The hybrid's gaps of these glasses can miss those of real films by about 2 eV either way. Silica's is 9.9 eV against a measured 8.9 (Afanas'ev and Stesmans, 2000)."], "quench_ps": 15.0, "partly_crystallised": false, "density_g_cm3": 3.197, "optical_permittivity_zz": 3.33, "gap_ev": {"r2scan": 3.371, "hse06": 4.678, "dielectric_dependent_pbe0": 5.969, "dielectric_dependent_pbe0_with_vibrations": 5.902}, "cations": {"Al": {"anions_around": 4.5, "median_bond_angstrom": 1.803}, "Ti": {"anions_around": 5.385, "median_bond_angstrom": 1.963}}, "largest_force_left_ev_angstrom": 0.045, "structure_from_learned_potential": {"lattice_angstrom": [[11.033, 0.0, 0.0], [0.0, 11.033, 0.0], [0.0, 0.0, 11.033]], "sites_fractional": [["Ti", 0.4738, 0.3118, 0.9773], ["Al", 0.755, 0.8446, 0.9853], ["Al", 0.0137, 0.3354, 0.0022], ["Al", 0.0272, 0.6179, 0.3339], ["Al", 0.9216, 0.9442, 0.1557], ["O", 0.7241, 0.1025, 0.3757], ["O", 0.4804, 0.4818, 0.3073], ["O", 0.6725, 0.5116, 0.8969], ["Al", 0.5695, 0.4975, 0.7704], ["O", 0.3291, 0.0235, 0.013], ["O", 0.2917, 0.7493, 0.6381], ["O", 0.3457, 0.8819, 0.4399], ["Al", 0.806, 0.1633, 0.7226], ["O", 0.8958, 0.4623, 0.5894], ["O", 0.4557, 0.0959, 0.5651], ["O", 0.413, 0.2395, 0.1296], ["O", 0.5316, 0.6984, 0.5124], ["O", 0.6656, 0.6324, 0.3379], ["O", 0.1168, 0.2886, 0.5513], ["Al", 0.188, 0.9528, 0.0525], ["O", 0.0698, 0.8871, 0.5734], ["Al", 0.6463, 0.4559, 0.2989], ["Al", 0.7759, 0.7308, 0.2504], ["Al", 0.8422, 0.0802, 0.4769], ["O", 0.8864, 0.851, 0.2832], ["O", 0.0932, 0.5589, 0.6031], ["Ti", 0.2224, 0.9037, 0.5753], ["O", 0.7802, 0.0248, 0.1444], ["O", 0.911, 0.6082, 0.9796], ["Al", 0.1156, 0.3758, 0.2632], ["O", 0.5559, 0.0461, 0.1409], ["Ti", 0.4891, 0.2057, 0.6781], ["Al", 0.5432, 0.7427, 0.3564], ["O", 0.7204, 0.7302, 0.0929], ["O", 0.7759, 0.3156, 0.7614], ["O", 0.1089, 0.2201, 0.2763], ["O", 0.4214, 0.8821, 0.7983], ["Ti", 0.1207, 0.0709, 0.3191], ["O", 0.1038, 0.4211, 0.9004], ["Ti", 0.327, 0.551, 0.348], ["O", 0.4063, 0.7064, 0.2702], ["Al", 0.0445, 0.0983, 0.8623], ["O", 0.9042, 0.6183, 0.2303], ["Al", 0.4236, 0.3285, 0.2657], ["Al", 0.0412, 0.4189, 0.5348], ["O", 0.6562, 0.0995, 0.7233], ["O", 0.6164, 0.858, 0.6815], ["O", 0.8386, 0.9283, 0.5442], ["O", 0.1198, 0.8754, 0.3529], ["Al", 0.1886, 0.5609, 0.9144], ["Al", 0.9695, 0.8687, 0.4368], ["O", 0.6609, 0.97, 0.941], ["O", 0.942, 0.7298, 0.7148], ["O", 0.5183, 0.3508, 0.8079], ["O", 0.6481, 0.2388, 0.9839], ["O", 0.8359, 0.207, 0.5703], ["Al", 0.3555, 0.6935, 0.0978], ["Ti", 0.5743, 0.1918, 0.4202], ["O", 0.1869, 0.6573, 0.3119], ["O", 0.651, 0.4951, 0.6398], ["O", 0.258, 0.8217, 0.1223], ["O", 0.2528, 0.0213, 0.6902], ["O", 0.7748, 0.6846, 0.5751], ["O", 0.3191, 0.5383, 0.5048], ["O", 0.0733, 0.9971, 0.1579], ["Ti", 0.9581, 0.7315, 0.893], ["O", 0.6039, 0.2757, 0.566], ["O", 0.2171, 0.0742, 0.4769], ["Al", 0.7381, 0.357, 0.9084], ["Al", 0.6506, 0.0001, 0.2704], ["Al", 0.3134, 0.0042, 0.8439], ["O", 0.6481, 0.8439, 0.2938], ["O", 0.27, 0.5778, 0.045], ["O", 0.3293, 0.2685, 0.6697], ["O", 0.5959, 0.2967, 0.2889], ["O", 0.9744, 0.0423, 0.3956], ["O", 0.1158, 0.6986, 0.8846], ["Al", 0.2021, 0.1726, 0.6155], ["Ti", 0.26, 0.8264, 0.3003], ["Al", 0.3734, 0.0566, 0.4173], ["Ti", 0.793, 0.816, 0.67], ["O", 0.4021, 0.221, 0.3827], ["O", 0.4981, 0.6916, 0.0319], ["O", 0.7773, 0.7879, 0.8406], ["Ti", 0.2272, 0.338, 0.8012], ["O", 0.2983, 0.023, 0.2592], ["O", 0.7157, 0.4932, 0.1534], ["O", 0.0283, 0.1835, 0.992], ["O", 0.2662, 0.5125, 0.7736], ["O", 0.9059, 0.0685, 0.7933], ["O", 0.9688, 0.7026, 0.4541], ["Al", 0.7541, 0.3702, 0.5896], ["Al", 0.6643, 0.5877, 0.5078], ["Al", 0.243, 0.5927, 0.6359], ["Ti", 0.4661, 0.7613, 0.6726], ["O", 0.5212, 0.0326, 0.3619], ["O", 0.5003, 0.4506, 0.0449], ["O", 0.0277, 0.4225, 0.1398], ["O", 0.7204, 0.445, 0.4391], ["O", 0.9144, 0.8637, 0.0148], ["O", 0.3138, 0.2981, 0.9251], ["O", 0.1485, 0.9747, 0.8979], ["Al", 0.884, 0.5098, 0.1079], ["Al", 0.6726, 0.0939, 0.0451], ["O", 0.272, 0.409, 0.2723], ["O", 0.4503, 0.1035, 0.8225], ["Al", 0.9397, 0.6226, 0.5953], ["Ti", 0.6189, 0.5847, 0.04], ["Al", 0.4006, 0.0805, 0.143], ["Ti", 0.5714, 0.9795, 0.7967], ["O", 0.4873, 0.633, 0.7577], ["O", 0.0482, 0.4635, 0.3785], ["O", 0.1318, 0.1993, 0.7681], ["O", 0.8603, 0.3791, 0.0025]]}, "structure_after_r2scan": {"lattice_angstrom": [[11.038, -0.005, -0.0], [-0.005, 10.961, 0.046], [-0.0, 0.046, 11.025]], "sites_fractional": [["Ti", 0.4725, 0.313, 0.9776], ["Al", 0.7559, 0.8446, 0.9846], ["Al", 0.0135, 0.3345, 0.0031], ["Al", 0.0286, 0.6191, 0.3339], ["Al", 0.9219, 0.9461, 0.1552], ["O", 0.7269, 0.1063, 0.3737], ["O", 0.4814, 0.4831, 0.3074], ["O", 0.6713, 0.5126, 0.8962], ["Al", 0.5679, 0.4984, 0.7702], ["O", 0.3279, 0.0229, 0.012], ["O", 0.2897, 0.7489, 0.6344], ["O", 0.351, 0.8807, 0.4392], ["Al", 0.8041, 0.1625, 0.7238], ["O", 0.8955, 0.4604, 0.589], ["O", 0.4541, 0.0936, 0.5671], ["O", 0.4113, 0.2393, 0.1298], ["O", 0.5316, 0.697, 0.5115], ["O", 0.6664, 0.6326, 0.3374], ["O", 0.1121, 0.2833, 0.5497], ["Al", 0.1874, 0.9517, 0.0524], ["O", 0.0653, 0.8888, 0.5782], ["Al", 0.6475, 0.4574, 0.2981], ["Al", 0.7772, 0.7318, 0.2508], ["Al", 0.8429, 0.0816, 0.4765], ["O", 0.8889, 0.8516, 0.2835], ["O", 0.0932, 0.5561, 0.6035], ["Ti", 0.2182, 0.9035, 0.571], ["O", 0.7807, 0.0271, 0.1445], ["O", 0.9119, 0.6103, 0.9796], ["Al", 0.1171, 0.3768, 0.263], ["O", 0.5553, 0.0455, 0.1409], ["Ti", 0.4875, 0.2048, 0.6781], ["Al", 0.5444, 0.7443, 0.3566], ["O", 0.7207, 0.7311, 0.0937], ["O", 0.7744, 0.3152, 0.7627], ["O", 0.1135, 0.22, 0.2733], ["O", 0.4197, 0.8808, 0.7965], ["Ti", 0.1229, 0.0705, 0.3191], ["O", 0.1037, 0.4206, 0.9006], ["Ti", 0.3286, 0.5505, 0.3495], ["O", 0.4079, 0.7076, 0.2691], ["Al", 0.0425, 0.0975, 0.8631], ["O", 0.9055, 0.6192, 0.2306], ["Al", 0.4246, 0.3297, 0.2637], ["Al", 0.0402, 0.4165, 0.5348], ["O", 0.6538, 0.1004, 0.725], ["O", 0.6151, 0.8571, 0.681], ["O", 0.8365, 0.9286, 0.5433], ["O", 0.1246, 0.8766, 0.3626], ["Al", 0.1884, 0.561, 0.9137], ["Al", 0.9696, 0.8696, 0.4382], ["O", 0.6598, 0.9693, 0.9414], ["O", 0.9402, 0.7276, 0.7148], ["O", 0.5149, 0.352, 0.809], ["O", 0.6466, 0.2396, 0.9835], ["O", 0.8342, 0.207, 0.5715], ["Al", 0.3557, 0.6935, 0.0969], ["Ti", 0.5767, 0.195, 0.4188], ["O", 0.1886, 0.6582, 0.3125], ["O", 0.6504, 0.495, 0.6405], ["O", 0.2581, 0.8212, 0.1236], ["O", 0.2505, 0.0188, 0.6883], ["O", 0.7755, 0.6839, 0.5735], ["O", 0.3194, 0.5347, 0.5061], ["O", 0.0751, 0.9941, 0.1602], ["Ti", 0.9604, 0.7331, 0.8919], ["O", 0.6026, 0.2754, 0.5668], ["O", 0.2192, 0.0746, 0.4756], ["Al", 0.7381, 0.358, 0.9096], ["Al", 0.6522, 0.0027, 0.2704], ["Al", 0.311, 0.0022, 0.8423], ["O", 0.6503, 0.8455, 0.2946], ["O", 0.2702, 0.5774, 0.0441], ["O", 0.3271, 0.2689, 0.669], ["O", 0.5963, 0.298, 0.2849], ["O", 0.9754, 0.0437, 0.396], ["O", 0.118, 0.7007, 0.8822], ["Al", 0.2017, 0.1714, 0.6157], ["Ti", 0.2631, 0.8266, 0.3016], ["Al", 0.376, 0.0567, 0.4179], ["Ti", 0.792, 0.8148, 0.6701], ["O", 0.4049, 0.2227, 0.3831], ["O", 0.4979, 0.6933, 0.0298], ["O", 0.7767, 0.7885, 0.8403], ["Ti", 0.2277, 0.337, 0.8019], ["O", 0.301, 0.0223, 0.2601], ["O", 0.7172, 0.494, 0.1529], ["O", 0.0262, 0.1812, 0.9934], ["O", 0.2664, 0.5122, 0.7741], ["O", 0.9042, 0.0668, 0.7942], ["O", 0.971, 0.7029, 0.4547], ["Al", 0.7532, 0.3697, 0.5911], ["Al", 0.6641, 0.587, 0.5076], ["Al", 0.2427, 0.5916, 0.6355], ["Ti", 0.4644, 0.7622, 0.669], ["O", 0.5246, 0.035, 0.3641], ["O", 0.5016, 0.4509, 0.0482], ["O", 0.0284, 0.4226, 0.1396], ["O", 0.7189, 0.4431, 0.4395], ["O", 0.9146, 0.8657, 0.0148], ["O", 0.3119, 0.2969, 0.9282], ["O", 0.1469, 0.9734, 0.898], ["Al", 0.8847, 0.5106, 0.1081], ["Al", 0.6717, 0.0936, 0.0446], ["O", 0.2734, 0.4099, 0.271], ["O", 0.448, 0.1022, 0.8224], ["Al", 0.9396, 0.6209, 0.5951], ["Ti", 0.6192, 0.5864, 0.0397], ["Al", 0.4002, 0.0798, 0.1411], ["Ti", 0.5697, 0.9776, 0.797], ["O", 0.4836, 0.6329, 0.7558], ["O", 0.0489, 0.4632, 0.3783], ["O", 0.1317, 0.1981, 0.7693], ["O", 0.8608, 0.3801, 0.0023]]}, "run_times": ["r²SCAN and HSE06 on the channel's crystal in our DFT code (8 atoms): 44 s on 16 vCPUs (Intel Xeon).", "melt, quench and vibrations of the glass with PET-MAD, 6 runs (114 atoms): 2,612 to 3,048 s each on 4 vCPUs (AMD EPYC).", "r²SCAN relaxation of the glass in our DFT code, 6 runs (114 atoms): 104 to 600 s each on 16 vCPUs (AMD EPYC, Intel Xeon).", "levels of the glass in our DFT code, once with HSE06 and twice with dielectric-dependent PBE0, 6 runs (114 atoms): 201 to 953 s each on 16 vCPUs (AMD EPYC).", "melt and quench of the insulator on the channel with PET-MAD, 10 runs (247 atoms): 846 to 2,100 s each on 16 vCPUs (AMD EPYC, Intel Xeon).", "r²SCAN relaxation of the stack in our DFT code, 10 runs (247 atoms): 188 to 564 s each on 16 vCPUs (AMD EPYC, Intel Xeon)."]}